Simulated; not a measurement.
{"formula": "BaCrO4", "space_group": "Pnma", "property": "the elastic constants, and the bulk, shear and Young's moduli", "method": {"name": "small strains, starting from the crystal as relaxed in r²SCAN", "program": "our DFT code", "run_in": "r²SCAN", "as_run": ["Our DFT code strained the relaxed crystal, in r²SCAN."], "in_general": "The cell is strained slightly along each independent direction, its atoms are relaxed, and the elastic constants are read from the stresses, in the ground state's own method and magnetic order. The moduli are Hill's means for a dense polycrystal at 0 K. They say how a perfect crystal gives at first, and nothing of when it yields or breaks. Our DFT code, VASP or ABINIT gives the forces and stresses, and our own scripts fit the constants to them. Outside our DFT code they also relax the atoms, and they correct VASP's stress for its cutoff."}, "notes": ["Our DFT code strained the relaxed crystal, in r²SCAN."], "caution": "Some of these results are doubtful; see the notes after them.", "values": {"bulk_modulus_in_GPa": 55, "shear_modulus_in_GPa": 13, "Young's_modulus_in_GPa": 37}, "structure": {"cell": {"a": 9.102, "b": 5.534, "c": 7.337}, "sites": [["Ba", "4c", 0.1836, 0.25, 0.1556], ["Cr", "4c", 0.058, 0.25, 0.6939], ["O", "4c", 0.1822, 0.25, 0.5334], ["O", "4c", 0.3907, 0.25, 0.8856], ["O", "8d", 0.0816, 0.0091, 0.8222]], "relaxed_in": "r²SCAN", "starting_structure": "a calculated one from the Materials Project"}, "notes_on_the_results": {"notes": ["Elastic constants in GPa (atoms relaxed under strains of about 1%, x along a and y in the plane of a and b): C₁₁ = 91.9, C₁₂ = 48.0, C₁₃ = 39.7, C₂₂ = 73.9, C₂₃ = 26.4, C₃₃ = 107, C₄₄ = 1.6, C₅₅ = 29.1, C₆₆ = 18.1.", "A polycrystal, by Hill's mean: bulk modulus 54.9 GPa, shear modulus 13.3 GPa, Young's modulus 36.9 GPa, Poisson's ratio 0.39. The crystal is so anisotropic that the mean is only a rough guide, since Reuss's and Voigt's bounds put the shear modulus between 6.2 and 20.4 GPa."]}, "run_times": {"this_calculation": ["Our DFT code, r²SCAN relaxation in a fixed cell for the elastic constants, 7 runs (24 atoms, 48 k-points): from 23 s (3 steps) to 67 s (8 steps) on 16 vCPUs, summing to 5.2 min."]}}